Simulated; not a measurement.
{"formula": "SrB4S7", "space_group": "Pmn2_1", "property": "electric field gradients and quadrupole couplings", "method": {"name": "r²SCAN", "program": "dft", "known_error": "In our tests on 74 crystals, 83 quadrupole couplings of various elements lay typically 10% from the measured ones, and within 25% four times in five, though small ones can be far off."}, "notes": ["The gradients are for atoms at rest. Vzz is the tensor's principal value of largest size. A coupling is the size of eQVzz/h, for the isotope's tabulated quadrupole moment Q (Stone, IAEA, INDC(NDS)-0833, 2021). A site's number counts its element's sites in the structure's order.", "The remaining notes are on the crystal's structure and ground state.", "The gap in r²SCAN is typically 20 to 30% too narrow, by our tests."], "caution": "Some of these results are doubtful; see the notes after them.", "values": {"sites": {"Sr": {"Vzz_1e21_V_per_m2": 1.52, "asymmetry": 0.17, "isotope": "87Sr", "quadrupole_coupling_size_MHz": 11.2, "highest_NQR_line_MHz": 1.87}, "B1": {"Vzz_1e21_V_per_m2": 0.45, "asymmetry": 0.16, "Vzz_axis": "towards a neighbouring S", "isotope": "11B", "quadrupole_coupling_size_MHz": 0.446, "highest_NQR_line_MHz": 0.224}, "B2": {"Vzz_1e21_V_per_m2": 0.71, "asymmetry": 0.99, "isotope": "11B", "quadrupole_coupling_size_MHz": 0.7, "highest_NQR_line_MHz": 0.404}, "S1": {"Vzz_1e21_V_per_m2": -15.6, "asymmetry": 0.85, "isotope": "33S", "quadrupole_coupling_size_MHz": 26.1, "highest_NQR_line_MHz": 14.5}, "S2": {"Vzz_1e21_V_per_m2": 12.7, "asymmetry": 0.99, "isotope": "33S", "quadrupole_coupling_size_MHz": 21.4, "highest_NQR_line_MHz": 12.3}, "S3": {"Vzz_1e21_V_per_m2": -13.2, "asymmetry": 0.98, "isotope": "33S", "quadrupole_coupling_size_MHz": 22.1, "highest_NQR_line_MHz": 12.7}, "S4": {"Vzz_1e21_V_per_m2": -14.7, "asymmetry": 0.1, "isotope": "33S", "quadrupole_coupling_size_MHz": 24.7, "highest_NQR_line_MHz": 12.4}}}, "structure": {"cell": {"a": 13.227, "b": 5.511, "c": 5.321}, "sites": [["Sr", "2a", 0, 0.1918, 0], ["B", "4b", 0.1232, 0.6716, 0.4073], ["B", "4b", 0.248, 0.1755, 0.4263], ["S", "2a", 0, 0.8172, 0.5263], ["S", "4b", 0.1252, 0.337, 0.5013], ["S", "4b", 0.1259, 0.7137, 0.0487], ["S", "4b", 0.2392, 0.8418, 0.549]], "relaxed_in": "r²SCAN", "starting_structure": "a calculated one from the Alexandria database"}, "ground_state": {"method": "r²SCAN", "program": "dft", "energy_above_hull_meV_per_atom": 15, "magnetic_order": "none"}, "notes_on_the_results": {"notes": ["By Löwdin's projections, B1's p orbital along the axis of Vzz holds 0.76 electrons, and the two across it 0.80 each on average; B2's p orbital along the axis of Vzz holds 0.73 electrons, and the two across it 0.80 each on average. These counts move charge from anions to cations, so they compare only between sites with like neighbours, and to about 0.03 electron. In our tests an imbalance of under 0.2 electron followed the gradient poorly.", "Where the asymmetry is near 1, Vzz's sign and axis say little."]}, "run_times": {"this_property": ["r²SCAN single point with electric field gradients (24 atoms, 100 k-points): 8 s on 16 vCPUs (AMD EPYC).", "r²SCAN single point (24 atoms, 100 k-points): 13 s on 16 vCPUs (AMD EPYC).", "Together these used 5.6 vCPU-minutes."]}}